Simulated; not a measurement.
{"formula": "Sc3As2", "space_group": "Pnma", "property": "plasma frequency and Fermi velocity", "method": {"name": "r²SCAN", "program": "The DFT code and BoltzTraP2 26.3.1", "known_error": "In our tests on 28 metals, its plasma frequencies missed the measured ones by 13% in the median and were mostly too high, most of all in the magnets Fe and FeSn, at 1.7 and 2.6 times the measured."}, "notes": ["BoltzTraP2 interpolated the bands from 99 irreducible k-points. The sums over the Fermi surface are at 300 K, without spin–orbit coupling. The plasma frequency is Drude's, unscreened. All electrons are taken to have one mean free path λ, which isn't calculated. Correlations that make electrons heavier are left out.", "These are the figures of the magnetic order that is given, and can change much with that order.", "The remaining notes are on the crystal's structure and ground state.", "A real form can lie above another if it is made at high pressure or temperature. DFT can also misrank two forms, as r²SCAN puts rutile above anatase, and hcp Co above bcc."], "caution": "The crystal's structure or ground state is in some doubt; see the notes after the results.", "structure": {"cell": {"a": 10.419, "b": 3.827, "c": 10.317}, "sites": [["Sc", "4c", 0.0474, 0.25, 0.1333], ["Sc", "4c", 0.2243, 0.25, 0.7972], ["Sc", "4c", 0.3715, 0.25, 0.0635], ["As", "4c", 0.3134, 0.25, 0.4962], ["As", "4c", 0.4864, 0.25, 0.8219]], "relaxed_in": "r²SCAN", "starting_structure": "a measured one from the Crystallography Open Database"}, "values": {"plasma_frequency_eV": 1.84, "rms_fermi_velocity_1e5_m_per_s": 2.01, "resistivity_times_mean_free_path_1e-16_ohm_m2": 32.1, "lowest_plasma_frequency_eV": 1.4, "highest_plasma_frequency_eV": 2.27, "resistivity_times_mean_free_path_along_best_axis_1e-16_ohm_m2": 20.5, "resistivity_times_mean_free_path_along_worst_axis_1e-16_ohm_m2": 50.3, "spin_polarisation_of_current_percent": 38}, "ground_state": {"method": "r²SCAN", "program": "dft", "energy_above_hull_meV_per_atom": 9, "magnetic_order": "ferromagnetic", "kind_of_order_is_decided_in_this_method": false}, "notes_on_the_results": {"notes": ["The plasma frequency is 2.27 eV along b, 1.74 along c and 1.40 along a, with a root mean square of 1.84.", "The resistivity times λ is 20.5 × 10⁻¹⁶ Ω m² along b, 40.5 along c and 50.3 along a, with a harmonic mean of 32.1.", "The mean plasma frequency is 1.53 eV for the majority spin and 1.02 eV for the minority spin, which add in squares. In these sums the two spins have 0.31 and 0.34 states per eV and atom, with root-mean-square velocities of 2.42 and 1.54 × 10⁵ m/s. With one relaxation time, the current's spin polarisation is 38%, in favour of the majority spin.", "The remaining notes are on the crystal's structure and ground state.", "The crystal lies 9 meV per atom above another structure of this formula, one from the Materials Project in space group Pnma too but with its atoms arranged differently.", "The magnetic order is undecided, since the lowest states are too close to rank with confidence. DFT often gives a metal weak moments that the real one lacks, so this one's may not be real."]}, "run_times": {"this_property": ["r²SCAN single point with band energies, 3 runs (20 atoms, 240 k-points, spin-polarised): from 67 s (bands at 48 k-points) to 2.0 min (bands at 320 k-points) on 16 vCPUs (AMD EPYC), summing to 4.8 min.", "BoltzTraP2, band interpolation and Boltzmann transport, 2 runs (20 atoms, 22 bands): 4 s (48 irreducible k-points) and 5 s (99 irreducible k-points) on 4 vCPUs (AMD EPYC).", "Together these used 77 vCPU-minutes."]}}